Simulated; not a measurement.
{"formula": "C10H8ClN3O2", "space_group": "P-1", "property": "electric field gradients and quadrupole couplings", "method": {"name": "r²SCAN+rVV10", "program": "dft", "known_error": "In our tests on 74 crystals, 83 quadrupole couplings of various elements lay typically 10% from the measured ones, and within 25% four times in five, though small ones can be far off."}, "notes": ["The gradients are for atoms at rest. Vzz is the tensor's principal value of largest size. A coupling is the size of eQVzz/h, for the isotope's tabulated quadrupole moment Q (Stone, IAEA, INDC(NDS)-0833, 2021). A site's number counts its element's sites in the structure's order.", "Our tests had no ²H, and no ¹⁴N in a molecule. Where water or a CH₃, NH₃ or NH₄ group turns, a measured coupling is an average, and can be far smaller."], "caution": "Some of these results are doubtful; see the notes after them.", "values": {"sites": {"C1": {"Vzz_1e21_V_per_m2": 2.91, "asymmetry": 0.09}, "C2": {"Vzz_1e21_V_per_m2": 2.74, "asymmetry": 0.39}, "C3": {"Vzz_1e21_V_per_m2": 3.3, "asymmetry": 0.08}, "C4": {"Vzz_1e21_V_per_m2": 3.33, "asymmetry": 0.84}, "C5": {"Vzz_1e21_V_per_m2": 2.4, "asymmetry": 0.48}, "C6": {"Vzz_1e21_V_per_m2": -2.5, "asymmetry": 0.21}, "C7": {"Vzz_1e21_V_per_m2": 3.05, "asymmetry": 0.27}, "C8": {"Vzz_1e21_V_per_m2": 1.21, "asymmetry": 0.39}, "C9": {"Vzz_1e21_V_per_m2": -3.16, "asymmetry": 0.7}, "C10": {"Vzz_1e21_V_per_m2": -0.95, "asymmetry": 0.43}, "H1": {"Vzz_1e21_V_per_m2": 2.79, "asymmetry": 0.06, "isotope": "2H", "quadrupole_coupling_size_MHz": 0.193, "highest_NQR_line_MHz": 0.148}, "H2": {"Vzz_1e21_V_per_m2": 2.84, "asymmetry": 0.05, "isotope": "2H", "quadrupole_coupling_size_MHz": 0.196, "highest_NQR_line_MHz": 0.15}, "H3": {"Vzz_1e21_V_per_m2": 2.86, "asymmetry": 0.06, "isotope": "2H", "quadrupole_coupling_size_MHz": 0.198, "highest_NQR_line_MHz": 0.151}, "H4": {"Vzz_1e21_V_per_m2": 2.84, "asymmetry": 0.03, "isotope": "2H", "quadrupole_coupling_size_MHz": 0.197, "highest_NQR_line_MHz": 0.149}, "H5": {"Vzz_1e21_V_per_m2": 2.89, "asymmetry": 0.06, "isotope": "2H", "quadrupole_coupling_size_MHz": 0.199, "highest_NQR_line_MHz": 0.152}, "H6": {"Vzz_1e21_V_per_m2": 2.79, "asymmetry": 0.03, "isotope": "2H", "quadrupole_coupling_size_MHz": 0.193, "highest_NQR_line_MHz": 0.146}, "H7": {"Vzz_1e21_V_per_m2": 3.03, "asymmetry": 0.19, "isotope": "2H", "quadrupole_coupling_size_MHz": 0.209, "highest_NQR_line_MHz": 0.167}, "H8": {"Vzz_1e21_V_per_m2": 2.77, "asymmetry": 0.03, "isotope": "2H", "quadrupole_coupling_size_MHz": 0.192, "highest_NQR_line_MHz": 0.145}, "O1": {"Vzz_1e21_V_per_m2": 17.4, "asymmetry": 0.53, "isotope": "17O", "quadrupole_coupling_size_MHz": 10.8, "highest_NQR_line_MHz": 3.08}, "O2": {"Vzz_1e21_V_per_m2": -13.3, "asymmetry": 0.25, "isotope": "17O", "quadrupole_coupling_size_MHz": 8.22, "highest_NQR_line_MHz": 2.44}, "N1": {"Vzz_1e21_V_per_m2": 12.3, "asymmetry": 0.71, "isotope": "14N", "quadrupole_coupling_size_MHz": 6.09, "highest_NQR_line_MHz": 5.65}, "N2": {"Vzz_1e21_V_per_m2": -6.8, "asymmetry": 0.71, "isotope": "14N", "quadrupole_coupling_size_MHz": 3.36, "highest_NQR_line_MHz": 3.12}, "N3": {"Vzz_1e21_V_per_m2": -12.1, "asymmetry": 0.05, "isotope": "14N", "quadrupole_coupling_size_MHz": 5.98, "highest_NQR_line_MHz": 4.55}, "Cl": {"Vzz_1e21_V_per_m2": 34.8, "asymmetry": 0.09, "Vzz_axis": "towards a neighbouring C", "isotope": "35Cl", "quadrupole_coupling_size_MHz": 68.7, "highest_NQR_line_MHz": 34.4}}}, "structure": {"cell": {"a": 7.378, "b": 7.845, "c": 9.273, "alpha": 99.39, "beta": 102.54, "gamma": 96.93}, "sites": [["C", "2i", 0.0105, 0.1616, 0.2533], ["C", "2i", 0.0473, 0.7111, 0.8262], ["C", "2i", 0.0698, 0.0136, 0.8012], ["C", "2i", 0.1832, 0.7609, 0.9611], ["C", "2i", 0.2041, 0.0631, 0.9362], ["C", "2i", 0.2606, 0.9371, 0.0189], ["C", "2i", 0.3103, 0.6438, 0.5874], ["C", "2i", 0.3337, 0.4778, 0.6398], ["C", "2i", 0.333, 0.9323, 0.5668], ["C", "2i", 0.4078, 0.8149, 0.6614], ["H", "2i", 0.0108, 0.4258, 0.2175], ["H", "2i", 0.0261, 0.1119, 0.7378], ["H", "2i", 0.1172, 0.1988, 0.3585], ["H", "2i", 0.2172, 0.3746, 0.5797], ["H", "2i", 0.266, 0.1989, 0.9806], ["H", "2i", 0.3414, 0.4961, 0.7604], ["H", "2i", 0.4327, 0.8902, 0.216], ["H", "2i", 0.465, 0.4361, 0.623], ["O", "2i", 0.2044, 0.8304, 0.447], ["O", "2i", 0.3694, 0.0909, 0.5822], ["N", "2i", 0.1917, 0.6485, 0.4628], ["N", "2i", 0.3922, 0.9843, 0.1568], ["N", "2i", 0.466, 0.1478, 0.2101], ["Cl", "2i", 0.2604, 0.6031, 0.0608]], "relaxed_in": "r²SCAN+rVV10", "starting_structure": "a measured one from the Crystallography Open Database"}, "ground_state": {"method": "r²SCAN+rVV10", "program": "dft", "energy_above_hull_meV_per_atom": 376, "magnetic_order": "none"}, "notes_on_the_results": {"notes": ["By Löwdin's projections, Cl's p orbital along the axis of Vzz holds 1.28 electrons, and the two across it 1.93 each on average. These counts move charge from anions to cations, so they compare only between sites with like neighbours, and to about 0.03 electron. In our tests such counts followed large changes of a gradient, but not always those of about 10%.", "Where the asymmetry is near 1, Vzz's sign and axis say little.", "The remaining notes are on the crystal's structure and ground state.", "Its volume ends 6% smaller than in the measured structure from which it began. The calculation leaves out thermal and zero-point expansion.", "In our tests on crystals of molecules, so narrow a gap in r²SCAN+rVV10 was typically 25 to 40% narrower than HSE06's, which may itself be too narrow."]}, "run_times": {"this_property": ["r²SCAN+rVV10 single point with electric field gradients (48 atoms, 80 k-points): 24 s on 16 vCPUs (Intel Xeon).", "r²SCAN+rVV10 single point (48 atoms, 80 k-points): 29 s on 16 vCPUs (AMD EPYC).", "Together these used 14 vCPU-minutes."]}}